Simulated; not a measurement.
{"formula": "CsLiMg2Cl6", "space_group": "C2/c", "property": "Bader charges", "method": {"name": "r²SCAN+rVV10, with Bader's analysis of the density", "program": "our DFT code", "known_error": "In our tests on over 100 crystals, our DFT code's and VASP's mean charges of an element differed by 0.01 e in the median, and by about 0.3 e at most, in perchlorates, where our DFT code's match a calculation with all the electrons."}, "notes": ["A Bader charge is not an oxidation state: in a salt it's usually smaller, and in an alloy it also counts how the atoms share the space.", "Our own script averages the atoms' charges, and gives any maximum of the density on a bond between two like atoms of a non-metal or metalloid to those atoms.", "The remaining notes are on the crystal's structure and ground state.", "The gap of a halide in r²SCAN+rVV10 is typically 25 to 35% too narrow, by our tests."], "caution": "The crystal's structure or ground state is in some doubt; see the notes after the results.", "values": {"mean_charges_e": {"Cs": 0.88, "Li": 0.9, "Mg": 1.74, "Cl": -0.88}, "mean_basin_volumes_Å3": {"Cs": 38.3, "Li": 3.7, "Mg": 5.9, "Cl": 36.3}}, "structure": {"cell": {"a": 11.382, "b": 15.278, "c": 7.567, "beta": 111.92}, "sites": [["Cs", "4e", 0, 0.1052, 0.25], ["Li", "4e", 0, 0.8018, 0.25], ["Mg", "8f", 0.1283, 0.4175, 0.1459], ["Cl", "8f", 0.0837, 0.2751, 0.0342], ["Cl", "8f", 0.1483, 0.0888, 0.7352], ["Cl", "8f", 0.1176, 0.4473, 0.4632]], "relaxed_in": "r²SCAN+rVV10", "starting_structure": "a calculated one from the Alexandria database"}, "ground_state": {"method": "r²SCAN+rVV10", "program": "our DFT code", "energy_above_hull_meV_per_atom": 126, "magnetic_order": "none"}, "notes_on_the_results": {"notes": ["The basins leave out 11% of the cell, where the density is under 0.001 electrons per bohr³.", "The remaining notes are on the crystal's structure and ground state.", "The crystal's relaxation moved far from the starting structure."]}, "run_times": {"this_property": ["Our DFT code, r²SCAN+rVV10 single point with Bader charges (20 atoms, 60 k-points): 24 s on 16 vCPUs (Intel Xeon)."]}}